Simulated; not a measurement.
{"formula": "Cu3Si", "space_group": "C2/m", "property": "orbital make-up of the electronic states", "method": {"name": "r²SCAN, with Löwdin's projections of the states", "program": "our DFT code", "known_error": "In our tests on 61 crystals, our DFT code and VASP agreed within 0.05 eV on a centre and 1 point on a share nine times in ten, but another choice of orbitals often changes a share by 10 to 60% of itself, and typically moves a centre by 0.1 eV, or by 0.3 for an early metal's d and 0.7 for a metal's p."}, "notes": ["Our DFT code projects the states on free atoms' orbitals, made orthogonal by Löwdin's method, and our own script averages over energy, so counts and shares are approximate.", "A shell's centre is the mean energy of the middle 80% of its filled states, over all its element's atoms, and its marks are the means around their 10% and 90% points. Its count includes its share of the bonds, so a formally empty shell has one too.", "Energies are from the Fermi level, and states are counted down to −12 eV, or −17 for Si 3p. A shell may have gaps between its marks, so its centre is a mean and needn't be a level. Weight in a distant band can pull a mark far out, and the centre too.", "Densities of states are of both spins, and are converged to about 5%, except beside narrow peaks and in dips. Those at the Fermi level are averaged over about 0.1 eV, so beside a steep edge they take in its tail."], "caution": "Some of these results are doubtful; see the notes after them.", "values": {"filled_shells": {"Cu 3d": {"electrons_per_atom": 9.7, "centre_eV": -3.73, "lower_mark_eV": -5.3, "upper_mark_eV": -2.4}, "Si 3p": {"electrons_per_atom": 3.3, "centre_eV": -5.02, "lower_mark_eV": -9.0, "upper_mark_eV": -1.0}}, "states_at_the_fermi_level_per_eV_per_atom": 0.24, "mean_states_per_eV_per_atom_in_ranges_from_the_fermi_level": {"−1.5 to 0 eV": 0.31, "−0.3 to 0 eV": 0.26, "0 to 0.3 eV": 0.23, "0 to 1.5 eV": 0.25}, "shares_at_the_fermi_level_percent": {"Si 3p": 33, "Cu 3d": 25, "the rest": 42}, "states_at_the_fermi_level_per_eV_per_atom_of_its_element": {"Cu 3d": 0.081, "Si 3p": 0.32}}, "structure": {"cell": {"a": 8.354, "b": 2.612, "c": 4.361, "beta": 101.47}, "sites": [["Cu", "2a", 0, 0, 0], ["Cu", "4i", 0.2438, 0, 0.7443], ["Si", "2d", 0, 0.5, 0.5]], "relaxed_in": "r²SCAN", "starting_structure": "a calculated one from the Alexandria database"}, "ground_state": {"method": "r²SCAN", "program": "our DFT code", "energy_above_hull_meV_per_atom": 75, "magnetic_order": "none"}, "notes_on_the_results": {"notes": ["Within 1.5 eV of the Fermi level the density of states, per eV and atom and averaged over about 0.1 eV, is highest (0.40) at the lower end of that range. Within 1.5 eV of the Fermi level it is lowest (0.23) at +0.20 eV.", "The rest of the states lies in shells that aren't named, such as most elements' outer s, or in no orbital, as between the atoms. At the Fermi level it is so large that the named shells are a poor description. Most metals' empty p shells aren't projected on, so their neighbours' counts and shares take in part of that weight.", "The remaining notes are on the crystal's structure and ground state.", "Another structure of this formula, one built by analogy in space group Pmmn, lies 62 meV per atom below the crystal."]}, "run_times": {"this_property": ["Our DFT code, r²SCAN single point with density of states (4 atoms, 1,568 k-points, 10,140-point k-mesh for the density of states): 21 s on 16 vCPUs (AMD EPYC)."]}}